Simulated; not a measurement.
{"formula": "BiHfGe2O8", "space_group": "I-4m2", "property": "plasma frequency and Fermi velocity", "method": {"name": "r²SCAN", "program": "The DFT code and BoltzTraP2 26.3.1", "known_error": "In our tests on 28 metals, its plasma frequencies missed the measured ones by 13% in the median and were mostly too high, most of all in the magnets Fe and FeSn, at 1.7 and 2.6 times the measured."}, "notes": ["BoltzTraP2 interpolated the bands from 349 irreducible k-points. The sums over the Fermi surface are at 300 K, without spin–orbit coupling. The plasma frequency is Drude's, unscreened. All electrons are taken to have one mean free path λ, which isn't calculated. Correlations that make electrons heavier are left out."], "caution": "The crystal's structure or ground state is in some doubt; see the notes after the results.", "values": {"plasma_frequency_eV": 2.42, "rms_fermi_velocity_1e5_m_per_s": 3.75, "resistivity_times_mean_free_path_1e-16_ohm_m2": 33.6, "lowest_plasma_frequency_eV": 0.33, "highest_plasma_frequency_eV": 2.95, "resistivity_times_mean_free_path_along_best_axis_1e-16_ohm_m2": 22.5, "resistivity_times_mean_free_path_along_worst_axis_1e-16_ohm_m2": null}, "structure": {"cell": {"a": 6.826, "c": 6.376}, "sites": [["Bi", "2a", 0, 0, 0], ["Hf", "2c", 0, 0.5, 0.25], ["Ge", "2b", 0, 0, 0.5], ["Ge", "2d", 0, 0.5, 0.75], ["O", "8i", 0.1931, 0, 0.6815], ["O", "8i", 0.3229, 0, 0.0519]], "relaxed_in": "r²SCAN", "starting_structure": "a calculated one from the Alexandria database"}, "ground_state": {"method": "r²SCAN", "program": "dft", "energy_above_hull_meV_per_atom": 96, "magnetic_order": "none"}, "notes_on_the_results": {"notes": ["The plasma frequency is 2.95 eV in the ab plane and 0.33 along c, with a root mean square of 2.42. On their own k-mesh, these sums have 0.20 states per eV and atom at the Fermi level.", "The resistivity times λ is 22.5 × 10⁻¹⁶ Ω m² in the ab plane and 1800 along c, with a harmonic mean of 33.6. A product of over 999 isn't given as a value, since it is only rough, and the k-mesh's noise can make it far too low.", "The remaining notes are on the crystal's structure and ground state.", "The ground state's Fermi level lies about 0.7 eV below a gap of about 3.2 eV, with 1 hole between them for every 12 atoms.", "By the formula's charges, its Bi has a partly filled s shell, so in the real crystal those ions may split into two valences and open a gap. In our tests BaBiO₃, SrBiO₃ and BiO₂ were metals with one Bi site, but had gaps in lower forms with two."]}, "run_times": {"this_property": ["r²SCAN single point with band energies (12 atoms, 7×7×7 k-mesh, bands at 59 k-points): 25 s on 4 vCPUs (AMD EPYC).", "r²SCAN single point with band energies, 4 runs (12 atoms, 7×7×7 k-mesh): from 11 s (bands at 138 k-points) to 28 s (bands at 320 k-points) on 16 vCPUs (AMD EPYC), summing to 85 s.", "BoltzTraP2, band interpolation and Boltzmann transport, 3 runs (12 atoms, 1 band): from 2 s (59 irreducible k-points) to 3 s (349 irreducible k-points) on 4 vCPUs (Intel Xeon), summing to 8 s.", "Together these used 25 vCPU-minutes."]}}